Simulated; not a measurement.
{"material": "amorphous Zn₀.₆La₀.₄O₁.₂ on Si", "family": "amorphous insulators on silicon, germanium and other cubic channels", "design": {"channel": "Si", "host": "Zn", "guest": "La", "share": 0.4, "nitrogen": 0}, "what": "one periodic stack of amorphous Zn₀.₆La₀.₄O₁.₂ and Si(001), with two interfaces", "formula": "La22Zn33O82Si88", "method": "A stack is periodic, with two abrupt interfaces on Si(001), and has no native oxide, interlayer, hydrogen or fixed charge. The insulator has just enough extra anions to take the electrons of the faces' cut bonds. The insulator was melted and quenched between the faces by the learned potential PET-MAD, with every mass set to 25 u, under restraints that keep the channel whole, its back bonds free of anions, the anions apart and the film unpolarised. Then r²SCAN relaxed it for up to about eight steps at one k-point, with the channel's inner planes held, and lined up the two sides by the potentials at their atoms. The insulator's edges are medians over 6 cells of the glass alone, which PET-MAD quenched and r²SCAN relaxed. They are from PBE0 with 1/ε∞ of exact exchange, in one snapshot of PET-MAD's zero-point and 300 K vibrations. The channel's edges are HSE06's at r²SCAN's lattice, with the valence edge raised as spin–orbit coupling raises r²SCAN's. The code is our DFT code, but for the channel's lattice and spin–orbit shift and the glass's ε∞, which are VASP's.", "check_against_measurements": {"summary": "This method failed its check, against internal photoemission from one group on 12 channels and photoemission from seven groups on silicon. Between channels, a change in the insulator's conduction edge over the channel's valence edge was 0.68 eV off (root mean square), where 0.5 was allowed and predicting no change gives 0.70. A change of insulator was 0.69 eV off for electrons, against 0.64, and 0.87 for holes, against 0.92. Without silica, both were about twice as far off as predicting no change. Against internal photoemission, the conduction edges of insulators other than silica lay 0.5 eV too low on silicon, on average, and 0.5 eV too high on germanium. Barriers for holes were 0.7 eV too high on average, and Al₂O₃'s and HfO₂'s on silicon 0.9 to 2.3 eV too high. Nine of the alloy channels weren't compared, SiGe among them. The channel's gap, which the barrier for electrons subtracts, is unchecked, as are the density, the permittivity and the bonds.", "properties": {}}, "caveats": ["The potential feels no long-range field, and it sets where the ions near the interface end up, and so the interface's dipole. Melting eight pairs again in r²SCAN moved their mean barriers by up to 0.7 eV, and the standard errors leave that out.", "A stack has a gap if r²SCAN gives it over 0.3 eV at its one k-point. The others are averaged in, and the mean is unsound if they are the majority.", "By our own rule, a cell is partly crystallised if its cations' strongest Bragg peak is over half a perfect crystal's. Glassy ones have 0.15 to 0.4 of it, and some lie between.", "The hybrid's gaps of these glasses can miss those of real films by about 2 eV either way. Silica's is 9.9 eV against a measured 8.9 (Afanas'ev and Stesmans, 2000)."], "this_stack": {"electron_barrier_ev": 1.014, "hole_barrier_ev": 2.176, "r2scan_gap_at_one_k_point_ev": 0.637}, "mean_of_all_stacks": {"electron_barrier_ev": 0.856, "hole_barrier_ev": 2.334, "percent_with_a_gap": 70.0}, "partly_crystallised": false, "strongest_bragg_peak_of_the_cations": 0.221, "mean_atom_of_the_channel_faces": {"bonds_to_insulator_anions": 2.062, "bonds_to_insulator_cations": 0.0, "bonds_along_the_face": 0.0, "share_with_under_four_bonds": 0.0}, "largest_force_left_ev_angstrom": 0.196, "quench_ps": 14.7, "structure_from_learned_potential": {"lattice_angstrom": [[10.88, 0.0, 0.0], [0.0, 10.88, 0.0], [0.0, 0.0, 32.582]], "sites_fractional": [["Si", 0.0231, 0.0243, 0.4212], ["Si", 0.1832, 0.2499, 0.4427], ["Si", 0.981, 0.4957, 0.4142], ["Si", 0.2694, 0.7618, 0.4183], ["Si", 0.4698, 0.9822, 0.4169], ["Si", 0.78, 0.2799, 0.4123], ["Si", 0.5316, 0.5254, 0.4155], ["Si", 0.7381, 0.7353, 0.4157], ["Si", 0.135, 0.3745, 0.3814], ["Si", 0.3739, 0.1218, 0.3733], ["Si", 0.1218, 0.8723, 0.3791], ["Si", 0.3795, 0.6255, 0.3763], ["Si", 0.6277, 0.3776, 0.3732], ["Si", 0.8833, 0.1257, 0.3763], ["Si", 0.624, 0.8807, 0.3775], ["Si", 0.8737, 0.6301, 0.3718], ["Si", 0.0076, 0.2542, 0.3354], ["Si", 0.246, 0.9975, 0.3345], ["Si", 0.0027, 0.7539, 0.3338], ["Si", 0.2525, 0.4984, 0.3361], ["Si", 0.4992, 0.2493, 0.3341], ["Si", 0.7517, 0.0028, 0.3353], ["Si", 0.5026, 0.7531, 0.3343], ["Si", 0.7508, 0.5019, 0.3317], ["Si", 0.125, 0.125, 0.2922], ["Si", 0.375, 0.375, 0.2922], ["Si", 0.125, 0.625, 0.2922], ["Si", 0.375, 0.875, 0.2922], ["Si", 0.625, 0.125, 0.2922], ["Si", 0.875, 0.375, 0.2922], ["Si", 0.625, 0.625, 0.2922], ["Si", 0.875, 0.875, 0.2922], ["Si", 0.0, 0.0, 0.2504], ["Si", 0.25, 0.25, 0.2504], ["Si", 0.0, 0.5, 0.2504], ["Si", 0.25, 0.75, 0.2504], ["Si", 0.5, 0.0, 0.2504], ["Si", 0.75, 0.25, 0.2504], ["Si", 0.5, 0.5, 0.2504], ["Si", 0.75, 0.75, 0.2504], ["Si", 0.125, 0.375, 0.2087], ["Si", 0.375, 0.125, 0.2087], ["Si", 0.125, 0.875, 0.2087], ["Si", 0.375, 0.625, 0.2087], ["Si", 0.625, 0.375, 0.2087], ["Si", 0.875, 0.125, 0.2087], ["Si", 0.625, 0.875, 0.2087], ["Si", 0.875, 0.625, 0.2087], ["Si", 0.0, 0.25, 0.167], ["Si", 0.25, 0.0, 0.167], ["Si", 0.0, 0.75, 0.167], ["Si", 0.25, 0.5, 0.167], ["Si", 0.5, 0.25, 0.167], ["Si", 0.75, 0.0, 0.167], ["Si", 0.5, 0.75, 0.167], ["Si", 0.75, 0.5, 0.167], ["Si", 0.125, 0.125, 0.1252], ["Si", 0.375, 0.375, 0.1252], ["Si", 0.125, 0.625, 0.1252], ["Si", 0.375, 0.875, 0.1252], ["Si", 0.625, 0.125, 0.1252], ["Si", 0.875, 0.375, 0.1252], ["Si", 0.625, 0.625, 0.1252], ["Si", 0.875, 0.875, 0.1252], ["Si", 0.001, 0.0004, 0.0835], ["Si", 0.2507, 0.2513, 0.0837], ["Si", 0.0043, 0.4964, 0.0822], ["Si", 0.2532, 0.7491, 0.0823], ["Si", 0.5012, 0.9991, 0.0823], ["Si", 0.7539, 0.2479, 0.0818], ["Si", 0.5044, 0.4975, 0.0836], ["Si", 0.7514, 0.749, 0.0834], ["Si", 0.1322, 0.3743, 0.039], ["Si", 0.3786, 0.131, 0.0421], ["Si", 0.1305, 0.8805, 0.0418], ["Si", 0.3835, 0.6237, 0.0412], ["Si", 0.6315, 0.376, 0.0405], ["Si", 0.8831, 0.1257, 0.0392], ["Si", 0.6279, 0.8735, 0.0403], ["Si", 0.8811, 0.6254, 0.0421], ["Si", 0.0308, 0.2284, 0.9961], ["Si", 0.242, 0.0219, 0.0003], ["Si", 0.9895, 0.7691, 0.0018], ["Si", 0.2792, 0.4841, 0.9986], ["Si", 0.4894, 0.2682, 0.9992], ["Si", 0.7738, 0.979, 0.9996], ["Si", 0.5284, 0.7243, 0.9983], ["Si", 0.7451, 0.5163, 0.9994], ["La", 0.9847, 0.3526, 0.8044], ["Zn", 0.9148, 0.5595, 0.7126], ["O", 0.6553, 0.5846, 0.8205], ["O", 0.0902, 0.2931, 0.4786], ["O", 0.5388, 0.268, 0.5113], ["Zn", 0.2911, 0.0937, 0.5812], ["Zn", 0.8173, 0.0302, 0.6562], ["La", 0.1893, 0.1625, 0.6749], ["O", 0.1832, 0.7775, 0.5635], ["La", 0.4955, 0.7562, 0.8215], ["La", 0.5184, 0.9821, 0.9212], ["O", 0.6408, 0.8264, 0.878], ["Zn", 0.6183, 0.308, 0.5661], ["La", 0.032, 0.9367, 0.5868], ["O", 0.0328, 0.524, 0.5402], ["O", 0.1585, 0.0384, 0.537], ["O", 0.5179, 0.5909, 0.6789], ["O", 0.7843, 0.4914, 0.5067], ["O", 0.9066, 0.3829, 0.8693], ["Zn", 0.4039, 0.6979, 0.7176], ["O", 0.5671, 0.0764, 0.7783], ["O", 0.3119, 0.3628, 0.6931], ["Zn", 0.3283, 0.7242, 0.5957], ["Zn", 0.6551, 0.3968, 0.4856], ["La", 0.6068, 0.8896, 0.5716], ["O", 0.2012, 0.9997, 0.625], ["O", 0.3829, 0.3751, 0.9856], ["O", 0.8804, 0.8717, 0.9896], ["La", 0.7515, 0.0201, 0.8243], ["O", 0.5173, 0.0354, 0.4607], ["Zn", 0.8535, 0.9036, 0.4969], ["Zn", 0.1936, 0.8694, 0.7399], ["O", 0.1448, 0.6788, 0.8732], ["Zn", 0.9207, 0.0848, 0.7309], ["Zn", 0.0413, 0.1425, 0.5086], ["O", 0.7287, 0.2476, 0.4577], ["O", 0.8056, 0.4331, 0.6931], ["O", 0.9838, 0.2797, 0.9523], ["O", 0.8268, 0.0175, 0.6004], ["La", 0.2578, 0.7685, 0.9265], ["O", 0.9241, 0.8845, 0.8386], ["Zn", 0.3361, 0.9217, 0.6603], ["O", 0.2663, 0.5693, 0.62], ["O", 0.7811, 0.9913, 0.7093], ["O", 0.1072, 0.9416, 0.9023], ["O", 0.5049, 0.4727, 0.4614], ["La", 0.3531, 0.3962, 0.764], ["La", 0.9033, 0.8891, 0.9092], ["O", 0.523, 0.4533, 0.5757], ["O", 0.3209, 0.2372, 0.4627], ["Zn", 0.3902, 0.3738, 0.4931], ["O", 0.0834, 0.7726, 0.7766], ["La", 0.3926, 0.358, 0.9055], ["O", 0.4314, 0.3244, 0.828], ["Zn", 0.2415, 0.5405, 0.8522], ["O", 0.3167, 0.9546, 0.9645], ["La", 0.6511, 0.5394, 0.7366], ["O", 0.9486, 0.1502, 0.6731], ["O", 0.3563, 0.0541, 0.699], ["Zn", 0.5492, 0.4555, 0.8374], ["O", 0.4852, 0.7619, 0.9525], ["O", 0.5355, 0.8303, 0.7143], ["O", 0.2291, 0.7102, 0.4632], ["O", 0.4212, 0.0218, 0.5467], ["O", 0.3672, 0.8758, 0.4321], ["Zn", 0.4608, 0.9807, 0.7401], ["O", 0.703, 0.7854, 0.6229], ["O", 0.9532, 0.2395, 0.5505], ["O", 0.8832, 0.1048, 0.8832], ["O", 0.6382, 0.6216, 0.9865], ["La", 0.1526, 0.8791, 0.8332], ["O", 0.1376, 0.1232, 0.982], ["O", 0.3358, 0.1591, 0.8964], ["O", 0.859, 0.6656, 0.89], ["La", 0.1141, 0.1638, 0.897], ["O", 0.8794, 0.3876, 0.4228], ["Zn", 0.1428, 0.4146, 0.6975], ["O", 0.4374, 0.5973, 0.7644], ["Zn", 0.1457, 0.1296, 0.771], ["O", 0.4497, 0.7416, 0.5425], ["La", 0.0124, 0.5151, 0.9153], ["O", 0.7991, 0.4736, 0.9556], ["Zn", 0.9128, 0.3883, 0.5228], ["Zn", 0.1565, 0.5589, 0.4923], ["La", 0.6571, 0.6237, 0.9056], ["La", 0.1499, 0.3881, 0.5824], ["O", 0.6031, 0.1047, 0.8696], ["La", 0.8517, 0.6956, 0.817], ["Zn", 0.7107, 0.8461, 0.7313], ["O", 0.2627, 0.7792, 0.6924], ["Zn", 0.4193, 0.1336, 0.5012], ["Zn", 0.6656, 0.2137, 0.7577], ["O", 0.2909, 0.4853, 0.523], ["O", 0.0069, 0.7324, 0.6272], ["Zn", 0.791, 0.17, 0.571], ["O", 0.4158, 0.582, 0.8645], ["O", 0.7296, 0.0174, 0.9542], ["O", 0.4416, 0.8376, 0.6222], ["O", 0.0402, 0.7251, 0.9577], ["La", 0.7619, 0.2594, 0.9118], ["O", 0.1786, 0.4833, 0.7995], ["O", 0.7997, 0.6987, 0.7065], ["Zn", 0.8778, 0.6405, 0.4959], ["O", 0.2366, 0.5448, 0.956], ["Zn", 0.445, 0.569, 0.542], ["O", 0.7001, 0.8266, 0.7901], ["O", 0.093, 0.019, 0.7311], ["O", 0.8378, 0.1838, 0.7751], ["O", 0.7293, 0.0041, 0.5228], ["Zn", 0.9055, 0.3161, 0.6705], ["Zn", 0.5662, 0.7544, 0.6585], ["O", 0.6088, 0.411, 0.8932], ["O", 0.3734, 0.8849, 0.871], ["Zn", 0.8454, 0.7345, 0.6509], ["Zn", 0.1541, 0.6703, 0.6592], ["O", 0.3343, 0.9093, 0.7816], ["O", 0.5707, 0.352, 0.7452], ["O", 0.5414, 0.2159, 0.9566], ["O", 0.0907, 0.5777, 0.7067], ["O", 0.0664, 0.3621, 0.6464], ["O", 0.9722, 0.0099, 0.4684], ["O", 0.2965, 0.2538, 0.6063], ["O", 0.1268, 0.2873, 0.7448], ["O", 0.9172, 0.5277, 0.7739], ["Zn", 0.1073, 0.6073, 0.7669], ["La", 0.409, 0.1052, 0.8311], ["Zn", 0.6592, 0.1174, 0.4872], ["Zn", 0.0292, 0.6748, 0.5694], ["O", 0.1466, 0.1105, 0.4277], ["La", 0.2921, 0.8693, 0.5123], ["O", 0.0128, 0.565, 0.4571], ["O", 0.9226, 0.7809, 0.5347], ["O", 0.8024, 0.7727, 0.4586], ["La", 0.4351, 0.4317, 0.641], ["O", 0.1794, 0.3896, 0.8852], ["O", 0.1695, 0.1192, 0.8267], ["O", 0.6335, 0.6314, 0.4255]]}, "structure_after_r2scan": {"lattice_angstrom": [[10.88, 0.0, 0.0], [0.0, 10.88, 0.0], [0.0, 0.0, 32.582]], "sites_fractional": [["Si", 0.0158, 0.0184, 0.4208], ["Si", 0.1729, 0.2424, 0.4439], ["Si", 0.9729, 0.4915, 0.4169], ["Si", 0.2641, 0.7581, 0.4195], ["Si", 0.4647, 0.9762, 0.4194], ["Si", 0.773, 0.2763, 0.4134], ["Si", 0.5273, 0.5207, 0.4149], ["Si", 0.732, 0.7304, 0.4154], ["Si", 0.1293, 0.3719, 0.3824], ["Si", 0.3768, 0.1126, 0.3724], ["Si", 0.1186, 0.8678, 0.3796], ["Si", 0.3747, 0.6235, 0.3771], ["Si", 0.6255, 0.3751, 0.3733], ["Si", 0.8784, 0.1243, 0.3769], ["Si", 0.6189, 0.8791, 0.3771], ["Si", 0.8718, 0.6274, 0.3723], ["Si", 0.004, 0.2521, 0.3359], ["Si", 0.2411, 0.9938, 0.3348], ["Si", 0.0005, 0.751, 0.3337], ["Si", 0.2492, 0.4962, 0.3365], ["Si", 0.4977, 0.2486, 0.3341], ["Si", 0.7493, 0.0014, 0.3354], ["Si", 0.4986, 0.7497, 0.3344], ["Si", 0.749, 0.4994, 0.3319], ["Si", 0.125, 0.125, 0.2922], ["Si", 0.375, 0.375, 0.2922], ["Si", 0.125, 0.625, 0.2922], ["Si", 0.375, 0.875, 0.2922], ["Si", 0.625, 0.125, 0.2922], ["Si", 0.875, 0.375, 0.2922], ["Si", 0.625, 0.625, 0.2922], ["Si", 0.875, 0.875, 0.2922], ["Si", 0.0, 0.0, 0.2504], ["Si", 0.25, 0.25, 0.2504], ["Si", 0.0, 0.5, 0.2504], ["Si", 0.25, 0.75, 0.2504], ["Si", 0.5, 0.0, 0.2504], ["Si", 0.75, 0.25, 0.2504], ["Si", 0.5, 0.5, 0.2504], ["Si", 0.75, 0.75, 0.2504], ["Si", 0.125, 0.375, 0.2087], ["Si", 0.375, 0.125, 0.2087], ["Si", 0.125, 0.875, 0.2087], ["Si", 0.375, 0.625, 0.2087], ["Si", 0.625, 0.375, 0.2087], ["Si", 0.875, 0.125, 0.2087], ["Si", 0.625, 0.875, 0.2087], ["Si", 0.875, 0.625, 0.2087], ["Si", 0.0, 0.25, 0.167], ["Si", 0.25, 0.0, 0.167], ["Si", 0.0, 0.75, 0.167], ["Si", 0.25, 0.5, 0.167], ["Si", 0.5, 0.25, 0.167], ["Si", 0.75, 0.0, 0.167], ["Si", 0.5, 0.75, 0.167], ["Si", 0.75, 0.5, 0.167], ["Si", 0.125, 0.125, 0.1252], ["Si", 0.375, 0.375, 0.1252], ["Si", 0.125, 0.625, 0.1252], ["Si", 0.375, 0.875, 0.1252], ["Si", 0.625, 0.125, 0.1252], ["Si", 0.875, 0.375, 0.1252], ["Si", 0.625, 0.625, 0.1252], ["Si", 0.875, 0.875, 0.1252], ["Si", 0.9998, 0.0006, 0.0838], ["Si", 0.2485, 0.2529, 0.0836], ["Si", 0.0015, 0.4985, 0.0825], ["Si", 0.2503, 0.7512, 0.0827], ["Si", 0.4984, 0.0008, 0.0827], ["Si", 0.7516, 0.2497, 0.0824], ["Si", 0.5026, 0.4987, 0.0839], ["Si", 0.7489, 0.75, 0.0836], ["Si", 0.1267, 0.3757, 0.0392], ["Si", 0.3736, 0.1298, 0.042], ["Si", 0.1261, 0.8794, 0.0415], ["Si", 0.3786, 0.6246, 0.0425], ["Si", 0.6275, 0.3757, 0.0408], ["Si", 0.8791, 0.1263, 0.0406], ["Si", 0.6225, 0.874, 0.041], ["Si", 0.8763, 0.6255, 0.0421], ["Si", 0.0234, 0.2289, 0.9974], ["Si", 0.2339, 0.0232, 0.0002], ["Si", 0.9819, 0.7704, 0.0017], ["Si", 0.2744, 0.4866, 0.9998], ["Si", 0.4829, 0.2695, 0.0001], ["Si", 0.7688, 0.9814, 0.0016], ["Si", 0.5209, 0.7246, 0.9994], ["Si", 0.7375, 0.518, 0.9997], ["La", 0.9486, 0.35, 0.8034], ["Zn", 0.8855, 0.5752, 0.7135], ["O", 0.6267, 0.5893, 0.8168], ["O", 0.0766, 0.2808, 0.4791], ["O", 0.523, 0.2666, 0.5131], ["Zn", 0.254, 0.08, 0.582], ["Zn", 0.7705, 0.0486, 0.6597], ["La", 0.1464, 0.1633, 0.6735], ["O", 0.1553, 0.7704, 0.5666], ["La", 0.4594, 0.7557, 0.8182], ["La", 0.5113, 0.9808, 0.9232], ["O", 0.648, 0.8415, 0.8866], ["Zn", 0.5814, 0.2954, 0.57], ["La", 0.9935, 0.9264, 0.5885], ["O", 0.0249, 0.5066, 0.5459], ["O", 0.1265, 0.0246, 0.5391], ["O", 0.4904, 0.5862, 0.6825], ["O", 0.7712, 0.4838, 0.5117], ["O", 0.8954, 0.3733, 0.8704], ["Zn", 0.3669, 0.6913, 0.7187], ["O", 0.5198, 0.0824, 0.7779], ["O", 0.2831, 0.3695, 0.6927], ["Zn", 0.3037, 0.7313, 0.6004], ["Zn", 0.6466, 0.389, 0.4879], ["La", 0.5802, 0.89, 0.5756], ["O", 0.1576, 0.9894, 0.6277], ["O", 0.3778, 0.3772, 0.9872], ["O", 0.8745, 0.8746, 0.9899], ["La", 0.7244, 0.0327, 0.8258], ["O", 0.5115, 0.0352, 0.4619], ["Zn", 0.8399, 0.8956, 0.4972], ["Zn", 0.1451, 0.8652, 0.7401], ["O", 0.1299, 0.6852, 0.8724], ["Zn", 0.8821, 0.098, 0.732], ["Zn", 0.0185, 0.1352, 0.5095], ["O", 0.7154, 0.2412, 0.4578], ["O", 0.7769, 0.4558, 0.6883], ["O", 0.9702, 0.2794, 0.9542], ["O", 0.7835, 0.0057, 0.6054], ["La", 0.2443, 0.7701, 0.9261], ["O", 0.8968, 0.8944, 0.8376], ["Zn", 0.2961, 0.9245, 0.6636], ["O", 0.2385, 0.5846, 0.6251], ["O", 0.7132, 0.0306, 0.7137], ["O", 0.0842, 0.9475, 0.9017], ["O", 0.5006, 0.4624, 0.4598], ["La", 0.3178, 0.391, 0.7657], ["La", 0.8753, 0.8911, 0.9089], ["O", 0.4766, 0.431, 0.5853], ["O", 0.3117, 0.2346, 0.4629], ["Zn", 0.3809, 0.3753, 0.4927], ["O", 0.038, 0.7692, 0.7779], ["La", 0.3717, 0.3648, 0.9074], ["O", 0.4094, 0.3296, 0.8274], ["Zn", 0.2202, 0.5418, 0.8524], ["O", 0.3055, 0.9554, 0.9637], ["La", 0.6285, 0.5353, 0.7397], ["O", 0.9049, 0.1619, 0.6748], ["O", 0.3096, 0.0574, 0.7028], ["Zn", 0.523, 0.4626, 0.8381], ["O", 0.4738, 0.7601, 0.9537], ["O", 0.4964, 0.8277, 0.7178], ["O", 0.2175, 0.7051, 0.4633], ["O", 0.3916, 0.0168, 0.5466], ["O", 0.3614, 0.8721, 0.4336], ["Zn", 0.4148, 0.9777, 0.7424], ["O", 0.6646, 0.7678, 0.624], ["O", 0.9078, 0.2155, 0.5471], ["O", 0.8554, 0.1079, 0.8836], ["O", 0.6314, 0.6236, 0.9873], ["La", 0.1218, 0.8809, 0.8335], ["O", 0.1297, 0.1248, 0.983], ["O", 0.3078, 0.1699, 0.898], ["O", 0.8426, 0.6625, 0.8869], ["La", 0.0878, 0.1697, 0.8965], ["O", 0.8695, 0.3858, 0.4246], ["Zn", 0.1138, 0.4191, 0.6981], ["O", 0.4035, 0.5898, 0.7653], ["Zn", 0.1197, 0.1248, 0.7695], ["O", 0.4264, 0.735, 0.5486], ["La", 0.9941, 0.5178, 0.9149], ["O", 0.7868, 0.4757, 0.9551], ["Zn", 0.9003, 0.3819, 0.5314], ["Zn", 0.1414, 0.5483, 0.4958], ["La", 0.6414, 0.6281, 0.906], ["La", 0.1766, 0.4098, 0.591], ["O", 0.5781, 0.1114, 0.8711], ["La", 0.8227, 0.7098, 0.8139], ["Zn", 0.67, 0.8637, 0.733], ["O", 0.2276, 0.7795, 0.6951], ["Zn", 0.4066, 0.1289, 0.5022], ["Zn", 0.6273, 0.1884, 0.7458], ["O", 0.2832, 0.4854, 0.5235], ["O", 0.9702, 0.7268, 0.629], ["Zn", 0.7571, 0.1565, 0.5729], ["O", 0.3948, 0.5872, 0.8647], ["O", 0.7212, 0.0244, 0.957], ["O", 0.4119, 0.8492, 0.6266], ["O", 0.0295, 0.7224, 0.9576], ["La", 0.7402, 0.261, 0.9141], ["O", 0.1493, 0.4824, 0.8006], ["O", 0.7647, 0.7147, 0.7111], ["Zn", 0.8583, 0.6318, 0.4974], ["O", 0.2356, 0.5469, 0.9566], ["Zn", 0.4284, 0.5644, 0.5529], ["O", 0.6622, 0.8416, 0.7925], ["O", 0.0448, 0.0166, 0.7324], ["O", 0.8002, 0.1945, 0.7759], ["O", 0.7137, 0.9911, 0.5244], ["Zn", 0.8776, 0.3334, 0.6678], ["Zn", 0.5303, 0.7532, 0.662], ["O", 0.5897, 0.4183, 0.8927], ["O", 0.3654, 0.8864, 0.8709], ["Zn", 0.8081, 0.7269, 0.6528], ["Zn", 0.1208, 0.6736, 0.6609], ["O", 0.2937, 0.8944, 0.7819], ["O", 0.5446, 0.3408, 0.7284], ["O", 0.5332, 0.2183, 0.9571], ["O", 0.061, 0.5806, 0.709], ["O", 0.0431, 0.364, 0.6466], ["O", 0.9596, 0.9991, 0.4669], ["O", 0.2658, 0.2307, 0.6108], ["O", 0.1002, 0.2853, 0.7445], ["O", 0.8798, 0.5278, 0.7734], ["Zn", 0.0745, 0.6053, 0.7694], ["La", 0.3819, 0.1074, 0.8344], ["Zn", 0.6544, 0.1117, 0.4894], ["Zn", 0.0048, 0.6617, 0.5724], ["O", 0.141, 0.1031, 0.4272], ["La", 0.2634, 0.8583, 0.516], ["O", 0.0012, 0.5593, 0.4602], ["O", 0.9032, 0.769, 0.5357], ["O", 0.7947, 0.7653, 0.4585], ["La", 0.4562, 0.394, 0.6579], ["O", 0.163, 0.3979, 0.8871], ["O", 0.1467, 0.1208, 0.8255], ["O", 0.6289, 0.6264, 0.4256]]}, "definitions": "The barrier for holes is the channel's valence edge less the insulator's, and that for electrons is the insulator's conduction edge less the channel's. By our own rule, the glass's valence edge passes over one filled level for every 20 anions, which in oxides usually puts it 0.2 to 0.7 eV under the highest, and with nitrogen can put it further. Its conduction edge passes over up to as many empty levels that are spread over fewer than ten atoms.", "run_times": ["r²SCAN and HSE06 on the channel's crystal in our DFT code (8 atoms): 26 s on 16 vCPUs (Intel Xeon).", "melt, quench and vibrations of the glass with PET-MAD, 6 runs (110 atoms): 970 to 1,112 s each on 4 vCPUs (Intel Xeon).", "r²SCAN relaxation of the glass in our DFT code, 6 runs (110 atoms): 171 to 630 s each on 16 vCPUs (AMD EPYC, Intel Xeon).", "levels of the glass in our DFT code, once with HSE06 and twice with dielectric-dependent PBE0, 6 runs (110 atoms): 381 to 832 s each on 16 vCPUs (AMD EPYC).", "melt and quench of the insulator on the channel with PET-MAD, 10 runs (225 atoms): 616 to 3,151 s each on 16 vCPUs (AMD EPYC, Intel Xeon).", "r²SCAN relaxation of the stack in our DFT code, 10 runs (225 atoms): 190 to 814 s each on 16 vCPUs (AMD EPYC, Intel Xeon)."]}